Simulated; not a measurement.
{"formula": "BaAu2In", "space_group": "P6_3/mmc", "property": "plasma frequency and Fermi velocity", "method": {"name": "r²SCAN", "program": "The DFT code and BoltzTraP2 26.3.1", "known_error": "In our tests on 28 metals, its plasma frequencies missed the measured ones by 13% in the median and were mostly too high, most of all in the magnets Fe and FeSn, at 1.7 and 2.6 times the measured."}, "notes": ["BoltzTraP2 interpolated the bands from 1260 irreducible k-points. The sums over the Fermi surface are at 300 K, without spin–orbit coupling. The plasma frequency is Drude's, unscreened. All electrons are taken to have one mean free path λ, which isn't calculated. Correlations that make electrons heavier are left out."], "structure": {"cell": {"a": 4.79, "c": 11.191}, "sites": [["Ba", "2c", "1/3", "2/3", 0.25], ["Au", "4f", "1/3", "2/3", 0.5558], ["In", "2a", 0, 0, 0]], "relaxed_in": "r²SCAN", "starting_structure": "a calculated one from the Alexandria database"}, "values": {"plasma_frequency_eV": 5.23, "rms_fermi_velocity_1e5_m_per_s": 7.54, "resistivity_times_mean_free_path_1e-16_ohm_m2": 15.5, "lowest_plasma_frequency_eV": 2.56, "highest_plasma_frequency_eV": 6.14, "resistivity_times_mean_free_path_along_best_axis_1e-16_ohm_m2": 11.8, "resistivity_times_mean_free_path_along_worst_axis_1e-16_ohm_m2": 41.8}, "ground_state": {"method": "r²SCAN", "program": "dft", "energy_above_hull_meV_per_atom": 80, "magnetic_order": "none"}, "notes_on_the_results": {"notes": ["The plasma frequency is 6.14 eV in the ab plane and 2.56 along c, with a root mean square of 5.23. On their own k-mesh, these sums have 0.51 states per eV and atom at the Fermi level.", "The resistivity times λ is 11.8 × 10⁻¹⁶ Ω m² in the ab plane and 41.8 along c, with a harmonic mean of 15.5.", "The remaining notes are on the crystal's structure and ground state.", "Another structure of this formula, one from Alexandria in space group Pnma, lies 37 meV per atom below the crystal."]}, "run_times": {"this_property": ["r²SCAN single point with band energies, 2 runs (8 atoms, 256 k-points): 10 s (bands at 42 k-points) and 13 s (bands at 96 k-points) on 4 vCPUs (AMD EPYC).", "r²SCAN single point with band energies, 7 runs (8 atoms, 256 k-points): from 5 s (bands at 200 k-points) to 29 s (bands at 1,260 k-points) on 16 vCPUs, summing to 75 s.", "BoltzTraP2, band interpolation and Boltzmann transport, 5 runs (8 atoms, 6 bands): from 7 s (42 irreducible k-points) to 21 s (1,260 irreducible k-points) on 4 vCPUs (AMD EPYC), summing to 56 s.", "Together these used 25 vCPU-minutes."]}}